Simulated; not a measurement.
{"formula": "La6ScMg", "space_group": "P4/mmm", "property": "orbital make-up of the electronic states", "method": {"name": "r²SCAN, with Löwdin's projections of the states", "program": "our DFT code", "known_error": "In our tests on 61 crystals, our DFT code and VASP agreed within 0.05 eV on a centre and 1 point on a share nine times in ten, but another choice of orbitals often changes a share by 10 to 60% of itself, and typically moves a centre by 0.1 eV, or by 0.3 for an early metal's d and 0.7 for a metal's p."}, "notes": ["Our DFT code projects the states on free atoms' orbitals, made orthogonal by Löwdin's method, and our own script averages over energy, so counts and shares are approximate."], "caution": "Some of these results are doubtful; see the notes after them.", "structure": {"cell": {"a": 5.164, "c": 10.366}, "sites": [["La", "1a", 0, 0, 0], ["La", "1b", 0, 0, 0.5], ["La", "4i", 0, 0.5, 0.2477], ["Sc", "1c", 0.5, 0.5, 0], ["Mg", "1d", 0.5, 0.5, 0.5]], "relaxed_in": "r²SCAN", "starting_structure": "a calculated one from the Alexandria database"}, "values": {"filled_shells": null, "shares_at_the_fermi_level_percent": null}, "ground_state": {"method": "r²SCAN", "program": "our DFT code", "energy_above_hull_meV_per_atom": 40, "magnetic_order": "antiferromagnetic"}, "notes_on_the_results": {"notes": ["A run for this analysis departs from the ground state's: a moment differs by 0.47 μB. So one of the two isn't converged, or they are in different states. For that reason its figures, which follow, don't count as the crystal's values. Filled states per atom, of the shells that this analysis covers, with their centre, and in brackets their mean energies around the 10% and the 90% mark: La 5d, 2.5 electrons at −0.84 eV (−2.07 to −0.18); La 4f, 0.1 electrons at −0.54 eV (−1.46 to −0.09); Sc 3d, 1.5 electrons at −0.64 eV (−1.23 to −0.12). Energies are from the Fermi level, and states are counted down to −12 eV, or −17 for La 5d and Sc 3d. A shell may have gaps between its marks, and a little weight in a distant band can pull either one far out. The d shells of La and Sc are wide enough to take in part of their neighbours' states, so their counts can be too high. The f shell of La is empty in the free atom, so what is counted in it is mixed in from other states, and depends much on the projection.", "A run for this analysis departs from the ground state's: a moment differs by 0.47 μB. So one of the two isn't converged, or they are in different states. For that reason its figures, which follow, don't count as the crystal's values. States at the Fermi level, per eV and per atom of each element: La 5d 1.139, La 4f 0.103 and Sc 3d 1.076. So the states there are 71% La 5d, 6% La 4f, 11% Sc 3d and 11% in other orbitals. The d shells of La and Sc are wide enough to take in part of their neighbours' states, so their shares can be too high. The f shell of La is empty in the free atom, so its share depends much on the projection. All the states, of both spins, per eV and atom: 1.201 at the Fermi level. Below it they average 1.432 over 0.3 eV and 1.427 over 1.5 eV, and above it 1.365 and 1.724. Within 1.5 eV of the Fermi level, and averaged over about 0.1 eV, that density is highest (2.26) at +1.05 eV. It is lowest (0.78) at the lower end of that range.", "The remaining notes are on the crystal's structure and ground state.", "Only some starts reach its moments, and DFT often gives such a metal moments that the real one lacks, so this one's may not be real."]}, "run_times": {"this_property": ["Our DFT code, r²SCAN single point with density of states, 4 runs (16 atoms, 10×10×10 k-mesh for the density of states, spin-polarised): from 93 s (5×5×5 k-mesh) to 3.0 min (8×8×8 k-mesh) on 16 vCPUs (AMD EPYC), summing to 9.1 min."]}}